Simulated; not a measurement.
{"formula": "CaSbS2F", "space_group": "P4/nmm", "property": "a calculation that gave no result", "of": {"calculation": "an absorption spectrum with spin–orbit coupling", "settings": {"gap": "HSE06", "wavelength": 589, "thickness": 500}}, "method": {"name": "an absorption spectrum with spin–orbit coupling, for the crystal as relaxed in r²SCAN+rVV10", "program": "dft"}, "notes": ["The remaining notes are on the crystal's structure and ground state.", "The ground state's two gaps alone don't show whether spin–orbit coupling has inverted the bands."], "caution": "The crystal's structure or ground state is in some doubt; see the notes after the results.", "structure": {"origin_choice": 2, "cell": {"a": 3.861, "c": 13.556}, "sites": [["Ca", "2c", 0.25, 0.25, 0.0981], ["Sb", "2c", 0.25, 0.25, 0.6381], ["S", "2c", 0.25, 0.25, 0.3815], ["S", "2c", 0.25, 0.25, 0.8147], ["F", "2a", 0.75, 0.25, 0]], "relaxed_in": "r²SCAN+rVV10", "starting_structure": "a calculated one, made by putting other elements into a structure from the Materials Project or the Crystallography Open Database and relaxing it with the learned potential PET-OMat"}, "ground_state": {"method": "r²SCAN+rVV10", "program": "dft", "energy_above_hull_meV_per_atom": 4, "magnetic_order": "none"}, "notes_on_the_results": {"notes": ["With spin–orbit coupling r²SCAN's bands have no gap, against 0.10 eV without it, and a metal's spectrum with the coupling hasn't been set up here.", "The remaining notes are on the crystal's structure and ground state.", "In r²SCAN+rVV10, a gap as narrow as this crystal's is often half the real one, or less."]}, "run_times": {"this_calculation": ["r²SCAN single point, 2 runs (10 atoms): 7 s (50 k-points) and 12 s (196 k-points) on 4 vCPUs (AMD EPYC).", "r²SCAN single point with band energies, 4 runs (10 atoms, 128 k-points): from 8 s (bands at 4 k-points) to 19 s (bands at 87 k-points) on 4 vCPUs (AMD EPYC), summing to 52 s.", "r²SCAN+SOC single point with band energies (10 atoms, 72 k-points, with a search for the band edges over many further k-points): 32 s on 16 vCPUs (AMD EPYC).", "Together these used 13 vCPU-minutes."]}}